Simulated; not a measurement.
{"formula": "Zr8ON2", "space_group": "C2/m", "property": "orbital make-up of the electronic states", "method": {"name": "r²SCAN, with Löwdin's projections of the states", "program": "our DFT code", "known_error": "In our tests on 61 crystals, our DFT code and VASP agreed within 0.05 eV on a centre and 1 point on a share nine times in ten, but another choice of orbitals often changes a share by 10 to 60% of itself, and typically moves a centre by 0.1 eV, or by 0.3 for an early metal's d and 0.7 for a metal's p."}, "notes": ["Our DFT code projects the states on free atoms' orbitals, made orthogonal by Löwdin's method, and our own script averages over energy, so counts and shares are approximate.", "A shell's centre is the mean energy of the middle 80% of its filled states, over all its element's atoms, and its marks are the means around their 10% and 90% points. Its count includes its share of the bonds, so a formally empty shell has one too.", "What a shell has below the lowest energy that is counted, as in the 2s bands of N, O and F, is left out, so its count can be short.", "Energies are from the Fermi level, and states are counted down to −12 eV. A shell may have gaps between its marks, so its centre is a mean and needn't be a level. Weight in a distant band can pull a mark far out, and the centre too.", "Densities of states are of both spins, and are converged to about 5%, except beside narrow peaks and in dips. Those at the Fermi level are averaged over about 0.1 eV, so beside a steep edge they take in its tail.", "The rest of the states lies in shells that aren't named, such as most elements' outer s, or in no orbital, as between the atoms. Most metals' empty p shells aren't projected on, so their neighbours' counts and shares take in part of that weight."], "values": {"filled_shells": {"Zr 4d": {"electrons_per_atom": 2.9, "centre_eV": -1.77, "lower_mark_eV": -5.2, "upper_mark_eV": -0.4}, "O 2p": {"electrons_per_atom": 4.8, "centre_eV": -7.08, "lower_mark_eV": -7.3, "upper_mark_eV": -5.4}, "N 2p": {"electrons_per_atom": 4.1, "centre_eV": -4.74, "lower_mark_eV": -5.6, "upper_mark_eV": -3.3}}, "states_at_the_fermi_level_per_eV_per_atom": 0.58, "mean_states_per_eV_per_atom_in_ranges_from_the_fermi_level": {"−1.5 to 0 eV": 0.83, "−0.3 to 0 eV": 0.6, "0 to 0.3 eV": 0.56, "0 to 1.5 eV": 0.59}, "shares_at_the_fermi_level_percent": {"Zr 4d": 86, "N 2p": 1, "O 2p": 1, "the rest": 11}, "states_at_the_fermi_level_per_eV_per_atom_of_its_element": {"Zr 4d": 0.69, "O 2p": 0.046, "N 2p": 0.047}}, "structure": {"cell": {"a": 10.286, "b": 7.688, "c": 4.88, "beta": 91.27}, "sites": [["Zr", "4i", 0.1741, 0, 0.7341], ["Zr", "4i", 0.3904, 0, 0.2469], ["Zr", "8j", 0.1058, 0.2143, 0.2387], ["O", "2a", 0, 0, 0], ["N", "4i", 0.3858, 0, 0.7399]], "relaxed_in": "r²SCAN", "starting_structure": "a calculated one from the Alexandria database"}, "ground_state": {"method": "r²SCAN", "program": "our DFT code", "energy_above_hull_meV_per_atom": 10, "magnetic_order": "none"}, "notes_on_the_results": {"notes": ["Within 1.5 eV of the Fermi level the density of states, per eV and atom and averaged over about 0.1 eV, is highest (1.16) at −1.20 eV. It stays above half of that from −2.28 to −0.43 eV. Within 1.5 eV of the Fermi level it is lowest (0.42) at +0.40 eV."]}, "run_times": {"this_property": ["Our DFT code, r²SCAN single point with density of states (11 atoms, 252 k-points, 1,694-point k-mesh for the density of states): 35 s on 16 vCPUs (AMD EPYC)."]}}